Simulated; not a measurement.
{"formula": "ScMg2In", "space_group": "P4/mmm", "property": "electric field gradients and quadrupole couplings", "method": {"name": "r²SCAN", "program": "dft", "known_error": "In our tests on 74 crystals, 83 quadrupole couplings of various elements lay typically 10% from the measured ones, and within 25% four times in five, though small ones can be far off."}, "notes": ["The gradients are for atoms at rest. Vzz is the tensor's principal value of largest size. A coupling is the size of eQVzz/h, for the isotope's tabulated quadrupole moment Q (Stone, IAEA, INDC(NDS)-0833, 2021).", "Spin–orbit coupling is left out, which can move the gradients at and beside In. In our tests it moved some heavy elements' by next to nothing, and Bi's in Bi₂Se₃ by over half."], "caution": "Some of these results are doubtful; see the notes after them.", "values": {"sites": {"Sc": {"Vzz_1e21_V_per_m2": 1.02, "asymmetry": 0.0, "isotope": "45Sc", "quadrupole_coupling_size_MHz": 5.44, "highest_NQR_line_MHz": 1.16}, "Mg": {"Vzz_1e21_V_per_m2": 0.83, "asymmetry": 0.35, "isotope": "25Mg", "quadrupole_coupling_size_MHz": 4.02, "highest_NQR_line_MHz": 1.18}, "In": {"Vzz_1e21_V_per_m2": 9.32, "asymmetry": 0.0, "Vzz_axis": "along c", "isotope": "115In", "quadrupole_coupling_size_MHz": 174, "highest_NQR_line_MHz": 29.0}}}, "structure": {"cell": {"a": 4.368, "c": 4.607}, "sites": [["Sc", "1a", 0, 0, 0], ["Mg", "2e", 0, 0.5, 0.5], ["In", "1c", 0.5, 0.5, 0]], "relaxed_in": "r²SCAN", "starting_structure": "a calculated one from the Alexandria database"}, "ground_state": {"method": "r²SCAN", "program": "dft", "energy_above_hull_meV_per_atom": 0, "magnetic_order": "none"}, "notes_on_the_results": {"notes": ["By Löwdin's projections, In's p orbital along the axis of Vzz holds 1.11 electrons, and the two across it 1.13 each on average. These counts move charge from anions to cations, so they compare only between sites with like neighbours, and to about 0.03 electron. In our tests an imbalance of under 0.2 electron followed the gradient poorly.", "At Sc and Mg, a coarser mesh of k-points may change the gradient by up to a quarter, or by 0.04 × 10²¹ V/m² where it is small.", "The remaining notes are on the crystal's structure and ground state.", "The crystal's relaxation began in space group Pmmm with 4 atoms in the primitive cell, and ended within 0.03 Å of the higher symmetry of space group P4/mmm."]}, "run_times": {"this_property": ["r²SCAN single point with electric field gradients, 2 runs (4 atoms): 10 s (4,394 k-points) and 17 s (11,016 k-points) on 16 vCPUs (AMD EPYC).", "r²SCAN single point (4 atoms, 2,420 k-points): 29 s on 4 vCPUs (AMD EPYC).", "Together these used 9.1 vCPU-minutes."]}}